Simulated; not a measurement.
{"formula": "BaCuInF7", "space_group": "C2/c", "property": "electronic permittivity and Born charges", "method": {"name": "HSE06 perturbation theory, with the ions held, on the structure from r²SCAN, in its magnetic order", "program": "dft", "known_error": "In our tests of HSE06 on 15 magnetic insulators, beside four in which it gave no value or didn't finish, the electronic permittivity was typically 6% from the measured one, and no crystal's mean error was much over 10%, except in two compounds of Eu, whose values were 20 and 51% too high."}, "notes": ["The indices and the reflectance, at normal incidence, hold well below the gap and above the vibrations, and the polarisability is by Clausius and Mossotti's relation. A single permittivity is a mean over directions, and the single index and the reflectance follow from the mean electronic permittivity. The principal indices are listed lowest first, and the birefringence is their spread.", "Tensors have x along a and y in the plane of a and b, and a Born tensor is that of the atom at its site's listed position, with a row for each direction of the field. An element's sites are numbered in the structure's order.", "The structure's stability wasn't tested in HSE06.", "The remaining notes are on the crystal's structure and ground state.", "r²SCAN can choose the wrong magnetic order, or give one to a crystal that really has none."], "caution": "The crystal's structure or ground state is in some doubt; see the notes after the results.", "values": {"electronic_permittivity": 2.34, "refractive_index": 1.53, "principal_refractive_indices": [1.487, 1.545, 1.551], "birefringence": 0.064, "reflectance_below_the_gap": 0.044, "electronic_polarisability_Å3_per_formula_unit": 10.5, "electronic_permittivity_tensor": [[2.4, 0, -0.04], [0, 2.39, 0], [-0.04, 0, 2.22]], "born_charges_e": [{"site": "Ba", "mean": 2.7, "tensor": [[2.75, 0, -0.04], [0, 2.73, 0], [-0.03, 0, 2.63]]}, {"site": "Cu", "mean": 2.02, "tensor": [[2.18, -0.03, -0.25], [-0.02, 2.34, -0.19], [-0.09, -0.03, 1.54]]}, {"site": "In", "mean": 3.16, "tensor": [[3.39, 0.2, -0.06], [0.14, 3.17, 0.07], [-0.26, -0.19, 2.93]]}, {"site": "F1", "mean": -1.2, "tensor": [[-1.11, 0, 0.25], [0, -1.01, 0], [0.32, 0, -1.47]]}, {"site": "F2", "mean": -1.13, "tensor": [[-1.27, 0.31, 0.18], [0.3, -1.22, 0.13], [0.15, 0.1, -0.92]]}, {"site": "F3", "mean": -1.13, "tensor": [[-1.19, -0.2, -0.13], [-0.22, -1.24, 0.17], [-0.11, 0.13, -0.96]]}, {"site": "F4", "mean": -1.08, "tensor": [[-1.15, -0.36, 0], [-0.36, -1.15, 0.04], [-0.01, 0.04, -0.93]]}]}, "structure": {"cell": {"a": 9.583, "b": 9.581, "c": 7.747, "beta": 126.76}, "sites": [["Ba", "4e", 0, 0.3882, 0.25], ["Cu", "4c", 0.25, 0.25, 0], ["In", "4a", 0, 0, 0], ["F", "4e", 0, 0.9019, 0.25], ["F", "8f", 0.116, 0.3848, 0.0101], ["F", "8f", 0.1428, 0.1532, 0.4962], ["F", "8f", 0.2255, 0.1233, 0.1797]], "relaxed_in": "r²SCAN", "starting_structure": "a calculated one from the Materials Project"}, "ground_state": {"method": "r²SCAN", "program": "dft", "energy_above_hull_meV_per_atom": 9, "magnetic_order": "antiferromagnetic", "kind_of_order_is_decided_in_this_method": false}, "notes_on_the_results": {"notes": ["The remaining notes are on the crystal's structure and ground state.", "The magnetic order is undecided, since the lowest states are too close to rank with confidence.", "The gap depends on the order: in r²SCAN and on the same k-points, another state, with a net moment of 1.0 μB per formula unit, has a gap that is 0.13 eV narrower.", "Without a U, the gap in r²SCAN of a compound with moments on an open d shell can be several times too narrow."]}, "run_times": {"this_property": ["HSE06 single point (40 atoms, 8 k-points, spin-polarised): 2.3 min on 16 vCPUs (Intel Xeon).", "HSE06 DFPT permittivity and Born charges with their ground state (40 atoms, 8 k-points, further k-points of its own for the field's response, spin-polarised): 14 min on 32 vCPUs (Intel Xeon).", "Together these used 8.3 vCPU-hours."]}}